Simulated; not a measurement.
{"formula": "PbAlO(AsO4)", "space_group": "C2/c", "property": "band gap", "method": {"name": "HSE06, without phonons or spin–orbit coupling, but for the values that name the coupling", "program": "dft", "known_error": "In our tests on 56 compounds of Tl, Pb or Bi, HSE06 without spin–orbit coupling missed the measured gap by 0.5 eV on average, and was usually too wide."}, "notes": ["HSE06's band edges were sought on its k-mesh, at points where the ground state's bands lie at or near their edges, and where its own levels pointed to a narrower gap. So a place that symmetry doesn't fix is usually taken from those bands, and is only rough.", "The change that spin–orbit coupling makes to the gap is from HSE06 made self-consistent with it.", "In our tests on 16 gaps under 4 eV, HSE06 with the coupling was 0.2 eV narrower than measured on average, and it can be 1 eV narrower in an ionic crystal.", "Coordinates of k are in the reciprocal axes of the conventional cell."], "values": {"band_gap_eV": 4.55, "gap_type": "indirect", "valence_top_at": "Γ", "conduction_bottom_at": "zone-boundary point k = (0.5, 0.5, −0.5)", "least_direct_gap_eV": 4.75, "least_direct_gap_at": "near k = (0.26, 0, −0.27)", "band_gap_with_spin_orbit_eV": 4.34, "least_direct_gap_with_spin_orbit_eV": 4.53}, "structure": {"cell": {"a": 6.879, "b": 9.032, "c": 6.927, "beta": 113.03}, "sites": [["Pb", "4e", 0, 0.3136, 0.25], ["Al", "4a", 0, 0, 0], ["As", "4e", 0, 0.6891, 0.25], ["O", "4e", 0, 0.0594, 0.25], ["O", "8f", 0.0975, 0.1992, 0.609], ["O", "8f", 0.1938, 0.4149, 0.9214]], "relaxed_in": "r²SCAN", "starting_structure": "a calculated one from the Alexandria database"}, "ground_state": {"method": "r²SCAN", "program": "dft", "energy_above_hull_meV_per_atom": 52, "band_gap_eV": 3.75, "band_gap_with_spin_orbit_eV": 3.56, "magnetic_order": "none"}, "run_times": {"this_property": ["HSE06 single point with band energies, 2 runs (16 atoms): 7 s (3×3×3 k-mesh, bands at 2 k-points) and 10 s (30 k-points, bands at 7 k-points) on 16 vCPUs (AMD EPYC).", "HSE06+SOC single point with band energies (16 atoms, 3×3×3 k-mesh, bands at 2 k-points): 48 s on 16 vCPUs (AMD EPYC).", "Together these used 17 vCPU-minutes."]}}